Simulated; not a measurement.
{"formula": "C4H10BaN8O6", "space_group": "P-1", "property": "relaxed structure and formation energy", "method": {"name": "r²SCAN+rVV10", "program": "dft", "known_error": "On molecular and organic crystals with hydrogen in our tests, none with a Hubbard U, it put 14 formation energies 0.1 eV per atom below their measured enthalpies, and made volumes 5% too small, on average. Its competing phases and elements may have used one too. Put on one zero, their energies agreed within 0.13 meV per atom in nine of ten, but about one magnetic run in fifty ended in another state."}, "notes": ["The hull is built from a list of measured and predicted phases of these elements, in the same method. Most of those were relaxed by a learned potential and then loosely by DFT, which in a few left the potential's cell as it was.", "The formation energy leaves out zero-point energy, which matters with so much hydrogen.", "An organic compound can lie far above the hull and still keep, since its bonds change only over high barriers.", "The groups are judged by their atoms' distances, and leave out bonds to metals.", "A label such as C1 counts that element's sites, in the structure's order.", "The formation energy is relative to bcc Ba, graphite, O₂ molecules, N₂ molecules and H₂ molecules.", "Our list of phases has no other structure of this formula, so none was compared.", "The gap in r²SCAN+rVV10 is typically 20 to 30% too narrow, by our tests."], "caution": "Some of these results are doubtful; see the notes after them.", "structure": {"cell": {"a": 7.588, "b": 7.676, "c": 12.245, "alpha": 62.3, "beta": 76.57, "gamma": 64.36}, "sites": [["Ba", "2i", 0.1937, 0.2068, 0.4752], ["C", "2i", 0.0321, 0.7005, 0.0495], ["C", "2i", 0.0771, 0.2302, 0.7824], ["C", "2i", 0.4105, 0.3711, 0.9101], ["C", "2i", 0.4599, 0.7032, 0.2532], ["O", "2i", 0.0001, 0.8954, 0.6536], ["O", "2i", 0.1878, 0.5448, 0.5143], ["O", "2i", 0.1831, 0.1363, 0.7167], ["O", "2i", 0.3426, 0.7923, 0.3196], ["O", "2i", 0.4459, 0.1826, 0.276], ["O", "2i", 0.4403, 0.8061, 0.5104], ["N", "2i", 0.0839, 0.5913, 0.2443], ["N", "2i", 0.1485, 0.5531, 0.1387], ["N", "2i", 0.1132, 0.1574, 0.908], ["N", "2i", 0.2776, 0.9464, 0.0725], ["N", "2i", 0.27, 0.9818, 0.9626], ["N", "2i", 0.2969, 0.5133, 0.8184], ["N", "2i", 0.3755, 0.4693, 0.7154], ["N", "2i", 0.435, 0.7709, 0.1287], ["H", "2i", 0.0451, 0.7127, 0.9568], ["H", "2i", 0.1085, 1.0199, 0.3087], ["H", "2i", 0.0849, 0.7796, 0.7209], ["H", "2i", 0.2513, 0.6289, 0.4425], ["H", "2i", 0.2494, 0.5113, 0.5879], ["H", "2i", 0.3739, 0.3016, 0.2041], ["H", "2i", 0.3885, 0.3616, 1.0026], ["H", "2i", 0.4131, 0.6898, 0.5837], ["H", "2i", 0.4246, 0.7922, 0.4377], ["H", "2i", 0.4315, 0.9045, 0.7511]], "relaxed_in": "r²SCAN+rVV10", "before_relaxation": {"source": "a measured one from the Crystallography Open Database", "space_group": "P-1", "cell": {"a": 7.625, "b": 7.846, "c": 11.723, "alpha": 70.52, "beta": 85.08, "gamma": 64.01}, "sites": [["Ba", "2i", 0.1878, 0.2089, 0.4712], ["C", "2i", 0.0127, 0.6921, 0.0523], ["C", "2i", 0.1146, 0.2618, 0.7746], ["C", "2i", 0.429, 0.3855, 0.911], ["C", "2i", 0.4323, 0.672, 0.2557], ["O", "2i", 0.0191, 0.9217, 0.6511], ["O", "2i", 0.1881, 0.5473, 0.5075], ["O", "2i", 0.2281, 0.1767, 0.706], ["O", "2i", 0.3159, 0.7588, 0.3233], ["O", "2i", 0.4004, 0.1463, 0.2737], ["O", "2i", 0.438, 0.815, 0.5127], ["N", "2i", 0.0415, 0.5593, 0.2519], ["N", "2i", 0.1187, 0.5345, 0.1417], ["N", "2i", 0.1354, 0.1738, 0.9021], ["N", "2i", 0.2716, 0.9396, 0.0712], ["N", "2i", 0.2844, 0.9893, 0.9591], ["N", "2i", 0.3288, 0.5416, 0.8193], ["N", "2i", 0.414, 0.5074, 0.7127], ["N", "2i", 0.4206, 0.7546, 0.1299], ["H", "2i", 0.0339, 0.7117, 0.9688], ["H", "2i", 0.0706, 0.998, 0.32], ["H", "2i", 0.099, 0.825, 0.706], ["H", "2i", 0.23, 0.604, 0.4451], ["H", "2i", 0.263, 0.511, 0.5687], ["H", "2i", 0.347, 0.252, 0.214], ["H", "2i", 0.4029, 0.37, 0.9936], ["H", "2i", 0.427, 0.734, 0.5777], ["H", "2i", 0.444, 0.771, 0.455], ["H", "2i", 0.488, 0.927, 0.741]]}}, "values": {"formation_energy_eV_per_atom": -0.623, "energy_above_hull_meV_per_atom": 249, "cohesive_energy_eV_per_atom": 4.48, "band_gap_eV": 2.21, "gap_is_direct": true, "least_direct_gap_eV": 2.21, "density_g_per_cm3": 2.36, "volume_Å3_per_atom": 9.81, "magnetic_order": "none", "covalent_groups_of_non_metals_per_formula_unit": {"C4H2N8O2": 1, "H2O": 4}, "dimensions_of_bonding": 2, "is_polar": false, "nearest_neighbours_Å": {"O–H": 0.97, "C–H": 1.08, "C–O": 1.25, "N–N": 1.25, "C–N": 1.3, "Ba–O": 2.7}, "neighbours": {"Ba": "8 O at 2.70 to 3.06 Å and 1 N at 2.93 Å [1 more N at 3.72 Å]", "C1 and C3": "1 H at 1.08 Å and 2 N at 1.30 to 1.38 Å (N–C–N 109°)", "C2 and C4": "1 O at 1.25 to 1.26 Å and 2 N at 1.33 to 1.42 Å", "O1, O2 and O6": "2 H at 0.98 to 0.99 Å (106 to 107° apart) and 2 Ba at 2.70 to 3.06 Å (Ba–O–Ba 105 to 112°)", "O3": "1 C at 1.25 Å and 1 Ba at 2.74 Å", "O4": "1 C at 1.26 Å", "O5": "2 H at 0.97 and 0.98 Å (109° apart) and 1 Ba at 2.76 Å", "N1": "1 C at 1.34 Å, 1 N at 1.39 Å (C–N–N 108°) and 1 Ba at 2.93 Å", "N2, N6 and N7": "1 C at 1.30 to 1.33 Å and 1 N at 1.39 Å (C–N–N 108 to 110°)", "N3 and N8": "1 N at 1.35 to 1.36 Å and 2 C at 1.38 to 1.42 Å", "N4 and N5": "2 N at 1.25 to 1.36 Å (111 to 112° apart)", "H1 and H7": "1 C at 1.08 Å", "H2 and H10": "1 O at 0.97 to 0.98 Å, facing 1 O at 1.85 to 1.91 Å (O–H···O 151°)", "H3, H5, H6 and H8": "1 O at 0.98 to 0.99 Å, facing 1 N at 1.79 to 1.99 Å (O–H···N 149 to 177°)", "H4 and H9": "1 O at 0.98 Å, facing 1 O at 1.68 to 1.70 Å (O–H···O 167 to 175°)"}, "lowest_mixture_of_other_formulas": [{"formula": "NH4CH2O2N", "space_group": "Ibam", "share_of_atoms": 0.569, "formation_energy_eV_per_atom": -0.731, "structure_is_from": "the Materials Project"}, {"formula": "BaCO3", "space_group": "Pnma", "share_of_atoms": 0.172, "formation_energy_eV_per_atom": -2.494, "structure_is_from": "the Materials Project"}, {"formula": "N2", "space_group": "P4_2/mnm", "share_of_atoms": 0.138, "formation_energy_eV_per_atom": -0.047, "structure_is_from": "the Materials Project"}, {"formula": "C3H6N6", "space_group": "P2_1/c", "share_of_atoms": 0.086, "formation_energy_eV_per_atom": -0.23}, {"formula": "C", "share_of_atoms": 0.035}], "energy_above_that_mixture_meV_per_atom": 249}, "measured": ["Measured at 153 K: a = 7.625 Å, b = 7.846 Å, c = 11.723 Å, α = 70.52°, β = 85.08° and γ = 64.01° (Zhu et al., Zeitschrift für Kristallographie - New Crystal Structures, 2016; COD 8106922). The relaxed volume is 4.0% smaller. In the measured cell, the relaxed fractional coordinates put the farthest atom 0.54 Å from its measured place.", "Measured: volume 10.22 Å³/atom (153 K, diffraction)."], "notes_on_the_results": {"notes": ["DFT reaches this structure both by itself and after a learned potential has taken the relaxation's first steps. No distortion of lower symmetry was looked for, except any that an order of spins or orbitals brings, so the crystal may be unstable against one.", "The crystal's relaxation moved far from the starting structure.", "Through its 8 O and 1 N, Ba shares edges with 3 Ba. That count leaves out C.", "The strongest bonds, judged by their lengths, form layers, and the shortest contact between those is O–H at 1.68 Å. Between atoms other than H it is O–O at 2.66 Å.", "No moments survive from a start with parallel spins.", "The band gap is direct, at the zone-boundary point k = (0.5, 0.5, 0.5). Here k is in the reciprocal axes of the conventional cell."]}, "run_times": {"relaxation_and_ground_state": ["The learned potential PET-MAD, first guess at the structure, which DFT may not use (58 atoms): 47 s on 4 vCPUs (Intel Xeon).", "r²SCAN+rVV10 single point, 2 runs (58 atoms, 18 k-points, spin-polarised): 18 to 19 s each on 16 vCPUs (AMD EPYC).", "r²SCAN+rVV10 relaxation, 4 runs (58 atoms): from 7 s (12 k-points, 2 steps) to 44 s (18 k-points, 14 steps) on 16 vCPUs (AMD EPYC), summing to 2.0 min.", "r²SCAN+rVV10 single point with band energies, 2 runs (58 atoms, 18 k-points): 15 s (bands at 32 k-points) and 26 s (bands at 88 k-points) on 16 vCPUs (AMD EPYC).", "Together these used 55 vCPU-minutes."]}}